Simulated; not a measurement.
{"formula": "RbCa2Nb3O10", "space_group": "P4/mmm", "property": "electric field gradients and quadrupole couplings", "method": {"name": "r²SCAN", "program": "dft", "known_error": "In our tests on 74 crystals, 83 quadrupole couplings of various elements lay typically 10% from the measured ones, and within 25% four times in five, though small ones can be far off."}, "notes": ["The gradients are for atoms at rest. Vzz is the tensor's principal value of largest size. A coupling is the size of eQVzz/h, for the isotope's tabulated quadrupole moment Q (Stone, IAEA, INDC(NDS)-0833, 2021). A site's number counts its element's sites in the structure's order.", "The remaining notes are on the crystal's structure and ground state.", "A real form can lie above another if it is made at high pressure or temperature. DFT can also misrank two forms, as r²SCAN puts rutile above anatase, and hcp Co above bcc.", "The gap in r²SCAN is typically 20 to 30% too narrow, by our tests."], "caution": "The crystal's structure or ground state is in some doubt; see the notes after the results.", "values": {"sites": {"Rb": {"Vzz_1e21_V_per_m2": 1.88, "asymmetry": 0.0, "isotope": "87Rb", "quadrupole_coupling_size_MHz": 6.07, "highest_NQR_line_MHz": 3.04}, "Ca": {"Vzz_1e21_V_per_m2": 1.01, "asymmetry": 0.0, "isotope": "43Ca", "quadrupole_coupling_size_MHz": 0.996, "highest_NQR_line_MHz": 0.213}, "Nb1": {"Vzz_1e21_V_per_m2": -5.23, "asymmetry": 0.0, "Vzz_axis": "along c (towards a neighbouring O)", "isotope": "93Nb", "quadrupole_coupling_size_MHz": 40.4, "highest_NQR_line_MHz": 6.74}, "Nb2": {"Vzz_1e21_V_per_m2": -2.85, "asymmetry": 0.0, "Vzz_axis": "along c (towards a neighbouring O)", "isotope": "93Nb", "quadrupole_coupling_size_MHz": 22.0, "highest_NQR_line_MHz": 3.67}, "O1": {"Vzz_1e21_V_per_m2": 1.08, "asymmetry": 0.6, "isotope": "17O", "quadrupole_coupling_size_MHz": 0.668, "highest_NQR_line_MHz": 0.189}, "O2": {"Vzz_1e21_V_per_m2": -4.27, "asymmetry": 0.0, "isotope": "17O", "quadrupole_coupling_size_MHz": 2.64, "highest_NQR_line_MHz": 0.792}, "O3": {"Vzz_1e21_V_per_m2": -1.01, "asymmetry": 0.0, "isotope": "17O", "quadrupole_coupling_size_MHz": 0.623, "highest_NQR_line_MHz": 0.187}, "O4": {"Vzz_1e21_V_per_m2": -3.1, "asymmetry": 0.79, "isotope": "17O", "quadrupole_coupling_size_MHz": 1.92, "highest_NQR_line_MHz": 0.525}}}, "structure": {"cell": {"a": 3.907, "c": 15.058}, "sites": [["Rb", "1a", 0, 0, 0], ["Ca", "2g", 0, 0, 0.3506], ["Nb", "1d", 0.5, 0.5, 0.5], ["Nb", "2h", 0.5, 0.5, 0.2179], ["O", "2e", 0, 0.5, 0.5], ["O", "2h", 0.5, 0.5, 0.1005], ["O", "2h", 0.5, 0.5, 0.3708], ["O", "4i", 0, 0.5, 0.2464]], "relaxed_in": "r²SCAN", "starting_structure": "a calculated one from the Materials Project"}, "ground_state": {"method": "r²SCAN", "program": "dft", "energy_above_hull_meV_per_atom": 46, "magnetic_order": "none"}, "notes_on_the_results": {"notes": ["By Löwdin's projections, Nb1's d orbitals hold 3.11 electrons, and dxy + dx²−y² − (dxz + dyz)/2 − dz² is −0.09, with z along the axis of Vzz; Nb2's d orbitals hold 3.08 electrons, and dxy + dx²−y² − (dxz + dyz)/2 − dz² is −0.24, with z along the axis of Vzz. These counts move charge from anions to cations, so they compare only between sites with like neighbours, and to about 0.03 electron. A positive imbalance makes Vzz more positive, but uneven p orbitals, which aren't counted, often outweigh it.", "The remaining notes are on the crystal's structure and ground state.", "The crystal lies 46 meV per atom above another structure of this formula, one from OQMD in space group Pc."]}, "run_times": {"this_property": ["r²SCAN single point with electric field gradients (16 atoms, 196 k-points): 12 s on 4 vCPUs (AMD EPYC).", "r²SCAN single point (16 atoms, 196 k-points): 18 s on 4 vCPUs (AMD EPYC).", "Together these used 2.0 vCPU-minutes."]}}